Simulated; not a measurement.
{"formula": "CaCdF4", "space_group": "P4/mmm", "property": "refractive index and optical absorption", "method": {"name": "r²SCAN by independent particles, moved to HSE06's gap, without excitons, local fields, phonons or spin–orbit coupling", "program": "dft", "known_error": "In our tests on 54 crystals with direct gaps over 1.2 eV, it missed the refractive index measured below the gap by 3% on average, while Abbe numbers were about a quarter too high, and absorption near the edge was often only half the measured."}, "notes": ["The onsets rest on HSE06's gap, which is too narrow in such halides, and leave out excitons, which lower a real edge and so take back part of that error. In our tests on five, that gap lay from 1.5 eV under the measured edge of absorption to 0.3 above it.", "The remaining notes are on the crystal's structure and ground state.", "The gap of a halide in r²SCAN is typically 25 to 35% too narrow, by our tests."], "values": {"refractive_index_at_long_wavelengths": 1.52, "electronic_permittivity": 2.32, "refractive_index_at_589_nm": 1.53, "birefringence_at_long_wavelengths": 0.0, "birefringence_at_589_nm": 0.0, "abbe_number": 83, "onset_of_direct_absorption_at_1_per_μm_eV": 7.21, "onset_above_band_gap_eV": 0.83, "onset_of_direct_absorption_at_10_per_μm_eV": 7.58, "direct_absorption_at_589_nm_per_μm": 0, "efficiency_of_an_ideal_solar_cell_0.5_μm_thick_by_direct_absorption_percent": 0.0}, "structure": {"cell": {"a": 3.829, "c": 5.415}, "sites": [["Ca", "1a", 0, 0, 0], ["Cd", "1d", 0.5, 0.5, 0.5], ["F", "4i", 0, 0.5, 0.2507]], "relaxed_in": "r²SCAN", "starting_structure": "a calculated one from the Alexandria database"}, "ground_state": {"method": "r²SCAN", "program": "dft", "energy_above_hull_meV_per_atom": 2, "magnetic_order": "none"}, "notes_on_the_results": {"notes": ["Every transition is moved up by 1.43 eV, which makes the least direct gap 6.60 eV, as in HSE06. The band gap in HSE06 is 6.38 eV, and without phonons nothing is absorbed between the two.", "The transition across r²SCAN's least direct gap, at Γ, is forbidden or nearly so: its Kane energy 2|p|²/m is under 0.01 eV. The first transition at that point whose mean Kane energy is 1 eV or more lies 0.63 eV higher.", "Direct absorption that is under 1 per μm, but can still matter in a thick piece, begins at the least direct gap of 6.60 eV.", "The polarisations' onsets lie close together: their spread, from where one reaches 1 per μm to where all do, is 0.01 eV.", "Up to 14 eV, the mean ε₂, smoothed by 0.1 eV, has peaks of 1.1 at 9.8 eV, 2.9 at 12.9 eV and 2.6 at 13.6 eV."]}, "run_times": {"this_property": ["HSE06 single point with band energies (6 atoms, 64 k-points, bands at 2 k-points): 3 s on 16 vCPUs (AMD EPYC).", "r²SCAN single point with independent-particle optics (6 atoms, 192 k-points, 48-point k-mesh for the optics, 53 bands, k·p interpolation between the k-points): 28 s on 4 vCPUs (Intel Xeon).", "r²SCAN single point with independent-particle optics (6 atoms, 192 k-points, 1 k-point for the optics, 17 empty bands): 5 s on 4 vCPUs (AMD EPYC).", "Together these used 3.0 vCPU-minutes."]}}